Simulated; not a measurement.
{"formula": "CaLuAl3O7", "space_group": "P2_1", "property": "refractive index and optical absorption", "method": {"name": "r²SCAN by independent particles, moved to HSE06's gap, without excitons, local fields, phonons or spin–orbit coupling", "program": "dft", "known_error": "In our tests on 54 crystals with direct gaps over 1.2 eV, it missed the refractive index measured below the gap by 3% on average, while Abbe numbers were about a quarter too high, and absorption near the edge was often only half the measured."}, "notes": ["r²SCAN puts lutetium's filled 4f level too high, so it may form the valence top here or mix into it, where a real crystal's doesn't.", "The remaining notes are on the crystal's structure and ground state.", "The gap in r²SCAN is typically 20 to 30% too narrow, by our tests."], "structure": {"cell": {"a": 5.01, "b": 7.655, "c": 7.655, "beta": 91.04}, "sites": [["Ca", "2a", 0.0226, 0, 0.086], ["Lu", "2a", 0.0082, 0.3269, 0.4024], ["Al", "2a", 0.4534, 0.5156, 0.5985], ["Al", "2a", 0.461, 0.8052, 0.8865], ["Al", "2a", 0.4963, 0.1615, 0.742], ["O", "2a", 0.1957, 0.3003, 0.1316], ["O", "2a", 0.2017, 0.0132, 0.4082], ["O", "2a", 0.2754, 0.5747, 0.4058], ["O", "2a", 0.2901, 0.9954, 0.8191], ["O", "2a", 0.298, 0.3133, 0.6291], ["O", "2a", 0.3035, 0.6548, 0.7473], ["O", "2a", 0.3287, 0.7663, 0.091]], "relaxed_in": "r²SCAN", "starting_structure": "a guess, made by putting other elements into another crystal's structure, and relaxing or resizing it with learned potentials"}, "values": {"refractive_index_at_long_wavelengths": 1.72, "electronic_permittivity": 2.97, "refractive_index_at_589_nm": 1.74, "refractive_index_at_589_nm_by_polarisation": {"at 4° from a": 1.74, "along b": 1.74, "nearly perpendicular to the ab plane": 1.75}, "birefringence_at_long_wavelengths": 0.013, "birefringence_at_589_nm": 0.015, "abbe_number": 56, "onset_of_direct_absorption_at_1_per_μm_eV": 6.05, "onset_above_band_gap_eV": 0.25, "onset_of_direct_absorption_at_10_per_μm_eV": 6.98, "direct_absorption_at_589_nm_per_μm": 0, "efficiency_of_an_ideal_solar_cell_0.5_μm_thick_by_direct_absorption_percent": 0.0}, "ground_state": {"method": "r²SCAN", "program": "dft", "energy_above_hull_meV_per_atom": 48, "magnetic_order": "none"}, "notes_on_the_results": {"notes": ["Every transition is moved up by 1.02 eV, which makes the least direct gap 5.99 eV, as in HSE06. The band gap in HSE06 is 5.80 eV, and without phonons nothing is absorbed between the two.", "The transition across r²SCAN's least direct gap, at Γ, is allowed: its Kane energy 2|p|²/m is 1.39 eV, as a mean over polarisations. Another strong transition lies only 0.06 eV higher, and isn't counted.", "Some polarisation reaches 1 per μm at 6.00 eV, and at 6.32 eV all of them do, a spread of 0.31 eV. The first polarisation lies along b and the last at 7° from a, 90° apart.", "Up to 13 eV, the mean ε₂, smoothed by 0.1 eV, has a peak of 4.0 at 10.2 eV.", "The onsets share the error of HSE06's gap. In our tests on crystals other than halides to which it gave 4 to 6 eV, HSE06 missed 14 measured band gaps by 0.4 eV on average, nearly always too narrow, and 28 edges of absorption by as much, either way."]}, "run_times": {"this_property": ["HSE06 single point (24 atoms, 16 k-points): 20 s on 16 vCPUs (Intel Xeon).", "r²SCAN single point with independent-particle optics (24 atoms, 54 k-points, 172 bands, k·p interpolation between the k-points): 3.4 min on 4 vCPUs (Intel Xeon).", "r²SCAN single point with independent-particle optics (24 atoms, 54 k-points, 1 k-point for the optics, 63 empty bands): 80 s on 4 vCPUs (Intel Xeon).", "Together these used 24 vCPU-minutes."]}}